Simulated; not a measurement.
{"fragment": "O", "formula": "O", "covered_by": "acac*, 3 in the cell, or 1.9 a nm²", "abbreviations": {"acac": "acetylacetonate, C5H7O2"}, "face": "Ir(111)", "about": "Part of a network of reactions for the thermal atomic layer deposition of Ir on itself. The slab was cut from the crystal at rev-vdW-DF2's lattice (a = 3.859 Å), and is 11.1 Å thick, with its lowest 67% of atoms held. In rev-vdW-DF2's tests of this slab with Cl, CO and an adatom, a finer k-mesh than the energies' moved an energy of adsorption by up to 0.02 eV (1.0%), a wider cell (where the site was the same) by 0.05 eV (2.3%), and more held layers by 0.06 eV (2.9%), where the percentages are of those energies' mean size.", "method": "Plane-wave PAW DFT in our DFT code. rev-vdW-DF2 made the structures and vibrations, from starts that learned potentials proposed, and r²SCAN+rVV10, optB88-vdW and RPBE are single points on those structures. optB88-vdW is close kin to rev-vdW-DF2, so their agreement shows little. RPBE has no dispersion, so it binds large fragments too weakly, to the slab and to each other. A star marks what is adsorbed. Energies are electronic, with no zero-point energy unless they say so. PET-MAD ran with D3 dispersion. The slab is Ir150, with its lowest 100 atoms held, in a cell of 1.61 nm² by 30 Å, with a dipole correction. Its k-mesh is 2×2 shifted for structures and 3×3 shifted for energies, which are extrapolated from a Gaussian smearing of 0.2 eV. Each energy had a search for lower electronic states. rev-vdW-DF2's also tested for a magnet, and the other methods have spin only where it found one. In a bond or a structure the slab's atoms are marked (s) and the layer's (l), and z is from the slab's highest atom under the layer alone. Atoms count as bonded within 1.22 times the sum of their covalent radii plus 0.1 Å, and hollows of different stacking aren't told apart. Wavenumbers are with the slab held still, so by the reduced mass the stretch of a bond to one of its atoms is too low, by up to about half where that atom is much the lighter. The layer is held still too, so the stretch of a heavy atom's bond to one of its light atoms can be several times too low. The layer's copies are spectators, and whatever the equation names is added to them. Every structure has that same count, which stay whole on the slab but are arranged anew, and its energy is taken against the layer alone, as its own search arranged it, which needn't be the lowest way. What is added can squeeze the spectators into the rest of a small cell, which can cost more than on a wide face at this coverage. Only a metal atom that is added, bare or in a complex, may bond to spectators, and not if one of its ligands is their like. Any other bond to one counts as another species, and so as another step. Whether such a layer would form, or last at a process's temperature, isn't tested here.", "the_layer_alone_in_rev-vdW-DF2": {"copies_by_their_bonds": {"C to 1 Ir (×2); O to 1 Ir (×2)": 3}}, "known_errors": ["Against 9 binding energies of H, O and small molecules on Ru, Rh and Ir, derived from measurements, the mean absolute error was 0.33 eV (29% of the mean size) in rev-vdW-DF2, 0.49 (43%) in r²SCAN+rVV10, 0.33 (29%) in optB88-vdW and 0.29 (25%) in RPBE. In rev-vdW-DF2, all of them were too strong. RPBE's error is mostly that of NH₃ and two alkanes, which it binds too weakly or not at all. In rev-vdW-DF2, 7 differences between them of over 0.2 eV (0.61 on average) were 25% off, and 100% had the right sign. So rev-vdW-DF2 missed our pass mark (0.2 eV and 25%, with differences under 50% off and 85% right in sign). Trends between faces are barely tested. No measured case had a halogen, a precursor or a large ligand, or was on Mo or a compound.", "That check is of clean faces. Among spectators only two values were checked, water's binding among O on Ru and CO's barrier to burning among O on Rh (with 0.44 of a layer, against the measured 0.5), and the mean absolute error was 0.18 eV (20% of the mean size) in rev-vdW-DF2, 0.33 (37%) in r²SCAN+rVV10, 0.18 (21%) in optB88-vdW and 0.27 (30%) in RPBE. These are too few for a pass.", "A lower arrangement may exist. A fragment that is no step's reactant has seldom had such a start.", "Of 161 random states and tops on covered faces, a search twice as long from another seed found one lower by over 0.1 eV for 29 (18%), by 1.12 eV at most, and only a higher one for 25. It found one for 1 of the 2 that had none.", "In 14 random cases with no spin in the narrower cells, VASP's r²SCAN+rVV10 gave the saddles' heights over their two ends within 0.008 eV of this program's on average (1.0% of their mean size), and 0.04 eV at worst."], "search": "The learned potential PET-MAD relaxed 56 starts, and then 32 changes to the lowest. Another learned potential relaxed the lowest again. DFT relaxed 4 of the proposed structures.", "reaction": "H2O(g) → O* + H2(g)", "its_energy_eV": {"covered": {"rev-vdW-DF2": 0.43, "r²SCAN+rVV10": 0.44, "optB88-vdW": 0.38, "RPBE": 0.71, "range": "0.33 eV, 67% of their mean size (0.06 eV without RPBE)", "signs": "agree"}, "clean": {"rev-vdW-DF2": 0.44, "r²SCAN+rVV10": 0.42, "optB88-vdW": 0.4, "RPBE": 0.85}}, "rise_from_the_clean_face_eV": {"rev-vdW-DF2": -0.01, "r²SCAN+rVV10": 0.02, "optB88-vdW": -0.02, "RPBE": -0.13, "range": "0.15 eV, of values near zero (0.04 eV without RPBE)", "signs": "too near zero to tell"}, "in_rev-vdW-DF2": {"bonded": "O to 3 Ir", "bonded_on_the_clean_face": "O to 3 Ir", "bonds_to_the_slab_Å": {"O1–Ir(s)": [2.06, 2.07, 2.08]}, "bader_charge_e": -0.8, "work_function_eV": {"the_layer_alone": 4.07, "with_it": 4.17}, "wavenumbers_cm-1": "321 331 488", "to_the_nearest_spectators_Å": ["O1–H(l) 3.06", "O1–H(l) 3.08", "O1–O(l) 3.80"], "structure_Å": "O1 0.00 0.00 1.27; Ir(s) 1.35 0.79 -0.09; Ir(s) 0.01 -1.58 -0.07; Ir(s) -1.37 0.82 -0.03; H(l) -2.09 -1.81 2.57; H(l) 2.24 0.12 3.37; O(l) 3.20 -1.96 1.88"}, "notes": ["Some of the clean face's values are from a cell of another width."], "run_times": ["a search for a fragment's layers with the learned potential PET-MAD (276 atoms): 7,503 s on 16 vCPUs (AMD EPYC).", "anneals by molecular dynamics, and relaxations with a learned potential, and not DFT (192 atoms): 112 s on one shared H100.", "relaxations with a learned potential, and not DFT, 2 runs (192 to 193 atoms): 2 to 3 s each on one shared H100.", "rev-vdW-DF2 relaxation of a slab in our DFT code, 8 runs (192 to 193 atoms): 478 to 902 s each on 16 vCPUs (AMD EPYC, Intel Xeon).", "a run of our DFT code that needed more memory, 3 runs (192 to 193 atoms): 279 to 367 s each on 16 vCPUs (AMD EPYC, Intel Xeon).", "rev-vdW-DF2 single point on a slab in our DFT code, with a search for lower electronic states, 3 runs (192 to 193 atoms): 755 to 1,115 s each on 32 vCPUs (AMD EPYC, Intel Xeon).", "a search for a fragment's poses with the learned potential PET-MAD (151 atoms): 61 s on 16 vCPUs (AMD EPYC).", "a search for a fragment's poses among spectators with the learned potential PET-MAD (193 atoms): 579 s on 16 vCPUs (AMD EPYC).", "r²SCAN+rVV10 single point on a slab in our DFT code, with a search for lower electronic states, 2 runs (192 to 193 atoms): 799 to 957 s each on 16 vCPUs (AMD EPYC).", "optB88-vdW single point on a slab in our DFT code, with a search for lower electronic states, 2 runs (192 to 193 atoms): 224 to 366 s each on 16 vCPUs (AMD EPYC).", "RPBE single point on a slab in our DFT code, with a search for lower electronic states, 2 runs (192 to 193 atoms): 191 to 283 s each on 16 vCPUs (AMD EPYC, Intel Xeon).", "rev-vdW-DF2 single point on a slab in our DFT code, with a search for lower electronic states (192 atoms): 160 s on 16 vCPUs (AMD EPYC).", "rev-vdW-DF2 force constants of an adsorbate by finite differences in our DFT code (193 atoms): 397 s on 16 vCPUs (AMD EPYC)."]}